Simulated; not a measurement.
{"formula": "Ag2Cu(NO3)4", "space_group": "P-1", "property": "pair of antisites", "of": {"defect": "Ag and Cu on each other's sites", "charge": 0}, "method": {"name": "r²SCAN supercell, relaxed in a fixed cell", "program": "dft", "known_error": "It wasn't checked against measurement; in our tests larger cells changed it by up to 0.52 eV, and may change it by more where the two atoms aren't neighbours or leave their sites."}, "notes": ["Two nearby atoms of unlike elements, from among Ag and Cu, were exchanged in a ferromagnetic supercell of 114 atoms that repeats every 11.2 Å, and all atoms were relaxed in the fixed cell.", "Only the neutral defect was calculated, though in a crystal with a gap a charged one may cost less.", "An element's sites are numbered in the order in which the structure lists them.", "The remaining notes are on the crystal's structure and ground state.", "r²SCAN can choose the wrong magnetic order, or give one to a crystal that really has none."], "caution": "The crystal's structure or ground state is in some doubt; see the notes after the results.", "structure": {"cell": {"a": 7.549, "b": 8.035, "c": 8.623, "alpha": 66.06, "beta": 87.53, "gamma": 86.49}, "sites": [["Ag", "2i", 0.0552, 0.7965, 0.5321], ["Ag", "2i", 0.4263, 0.291, -0.0137], ["Cu", "1a", 0, 0, 0], ["Cu", "1h", 0.5, 0.5, 0.5], ["N", "2i", 0.0915, 0.3436, 0.778], ["N", "2i", 0.2253, 0.8489, 0.8369], ["N", "2i", 0.2946, 0.4026, 0.2978], ["N", "2i", 0.3975, 0.8664, 0.3085], ["O", "2i", 0.0344, 0.6789, 0.2959], ["O", "2i", 0.0967, 0.9168, 0.7406], ["O", "2i", 0.1393, 0.215, 0.9223], ["O", "2i", 0.1787, 0.4814, 0.7257], ["O", "2i", 0.2183, 0.8588, 0.9814], ["O", "2i", 0.2297, 0.4057, 0.1686], ["O", "2i", 0.2382, 0.311, 0.4436], ["O", "2i", 0.2933, 1.0008, 0.2657], ["O", "2i", 0.3582, 0.728, 0.448], ["O", "2i", 0.3559, 0.7733, 0.7987], ["O", "2i", 0.4294, 0.5005, 0.2831], ["O", "2i", 0.466, 0.1431, 0.7715]], "relaxed_in": "r²SCAN", "starting_structure": "a calculated one from the Materials Project"}, "values": {"energy_to_exchange_two_nearby_atoms_eV": 0.89}, "ground_state": {"method": "r²SCAN", "program": "dft", "energy_above_hull_meV_per_atom": 0, "magnetic_order": "ferromagnetic", "kind_of_order_is_decided_in_this_method": false}, "notes_on_the_results": {"notes": ["The cheapest pair is Ag1–Cu2 (4.06 Å), whose exchange takes 0.89 eV.", "The mean distance to the atoms that were nearest to each site goes from 2.48 to 2.07 Å with Cu on Ag1's site (5 O, which end at 1.97 to 2.20 Å) and from 1.96 to 2.30 Å with Ag on Cu2's site (4 O). The distances that shorten by 0.4 Å or more, to under 3.6 Å, are 1 Cu–O from 2.47 to 1.97 Å, 1 Cu–O from 2.58 to 2.09 Å, 1 Cu–N from 3.53 to 3.09 Å, 1 Cu–O from 4.23 to 3.54 Å, 2 O–O from 3.90 to 3.09 Å, 1 O–O from 3.57 to 3.08 Å and 2 more, which may include new bonds. One O atom moves by 0.6 Å.", "The exchanged atoms' moments: Cu +0.5 μB, against +0.6 on its own site. Each is counted in a sphere whose size follows the atom's shortest bond, so part of a change can come from that. The crystal's gap in r²SCAN is 1.31 eV, and the swap leaves 2.0 electrons in it, about 0.5 eV above the valence band, and 1.0 empty states in it, about 0.9 eV above the valence band. Further empty levels lie down to about 0.1 eV under the conduction band.", "A learned potential (PET-OMat) finds the crystal itself ready to distort, which may be its own error, so DFT started from the undistorted crystal. Other minima weren't looked for, and one may be lower. Also relaxed: Ag2–Cu1 (4.06 Å), 0.19 eV higher; Ag1–Cu1 (4.23 Å), 0.25 eV higher; Ag2–Cu2 (3.86 Å), 0.25 eV higher.", "The remaining notes are on the crystal's structure and ground state.", "The magnetic order is undecided, since the lowest states are too close to rank with confidence.", "The gap depends on the order: in r²SCAN and on the same k-points, another state, with opposed spins and no net moment, has a gap that is 0.10 eV wider.", "Without a U, the gap in r²SCAN of a compound with moments on an open d shell can be several times too narrow."]}, "run_times": {"this_property": ["The learned potential PET-OMat, relaxations of a supercell with an antisite pair (114 atoms, 4 defect positions): 2.6 min on 16 vCPUs (AMD EPYC).", "r²SCAN relaxation in a fixed cell, 5 runs (114 atoms, 6 k-points, spin-polarised): from 2.4 min (11 steps) to 4.3 min (9 steps) on 16 vCPUs, summing to 17 min.", "r²SCAN single point, 19 runs (spin-polarised): from 25 s (38 atoms, 18 k-points) to 3.5 min (114 atoms, 12 k-points) on 16 vCPUs, summing to 26 min.", "Together these used 12 vCPU-hours.", "Its runs, timed or not, include those on the perfect crystal."]}}